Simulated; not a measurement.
{"formula": "Pt2Te", "space_group": "Cmcm", "property": "band gap", "method": {"name": "HSE06, without phonons or spin–orbit coupling", "program": "dft", "known_error": "In our tests HSE06 closed several narrow gaps, of up to 0.3 eV, and an optical one of 0.75 eV. A zero can also be false where the real crystal has a lower symmetry."}, "notes": ["The calculation keeps the crystal's symmetry, so it could miss a gap that needs orbitals or charges to order, or atoms to pair."], "values": {"band_gap_eV": 0.0, "band_gap_with_spin_orbit_eV": null}, "structure": {"cell": {"a": 3.945, "b": 16.033, "c": 3.927}, "sites": [["Pt", "4c", 0, 0.0614, 0.25], ["Pt", "4c", 0, 0.431, 0.25], ["Te", "4c", 0, 0.8259, 0.25]], "relaxed_in": "r²SCAN+rVV10", "starting_structure": "a calculated one from the Alexandria database"}, "ground_state": {"method": "r²SCAN+rVV10", "program": "dft", "energy_above_hull_meV_per_atom": 85, "band_gap_eV": 0.0, "band_gap_with_spin_orbit_eV": 0.0, "magnetic_order": "none"}, "notes_on_the_results": {"notes": ["HSE06 with spin–orbit coupling wasn't run, since so plain a metal would have no gap with it either."]}, "run_times": {"this_property": ["HSE06 single point with band energies (6 atoms, 189 k-points, bands at 12 k-points): 20 s on 16 vCPUs (AMD EPYC).", "HSE06 single point (6 atoms, 189 k-points): 17 s on 16 vCPUs (AMD EPYC).", "Together these used 9.9 vCPU-minutes."]}}